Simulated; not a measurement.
{"formula": "Ti3Ni2Ru", "space_group": "P4/mmm", "property": "plasma frequency and Fermi velocity", "method": {"name": "r²SCAN", "program": "The DFT code and BoltzTraP2 26.3.1", "known_error": "In our tests on 28 metals, its plasma frequencies missed the measured ones by 13% in the median and were mostly too high, most of all in the magnets Fe and FeSn, at 1.7 and 2.6 times the measured."}, "notes": ["BoltzTraP2 interpolated the bands from 2024 irreducible k-points. The sums over the Fermi surface are at 300 K, without spin–orbit coupling. The plasma frequency is Drude's, unscreened. All electrons are taken to have one mean free path λ, which isn't calculated. Correlations that make electrons heavier are left out.", "These are the figures of the magnetic order that is given, and can change much with that order."], "caution": "The crystal's structure or ground state is in some doubt; see the notes after the results.", "structure": {"cell": {"a": 3.055, "c": 8.836}, "sites": [["Ti", "1a", 0, 0, 0], ["Ti", "2g", 0, 0, 0.3286], ["Ni", "2h", 0.5, 0.5, 0.1625], ["Ru", "1d", 0.5, 0.5, 0.5]], "relaxed_in": "r²SCAN", "starting_structure": "a calculated one from the Alexandria database"}, "values": {"plasma_frequency_eV": 3.69, "rms_fermi_velocity_1e5_m_per_s": 2.91, "resistivity_times_mean_free_path_1e-16_ohm_m2": 11.7, "lowest_plasma_frequency_eV": 2.48, "highest_plasma_frequency_eV": 4.17, "resistivity_times_mean_free_path_along_best_axis_1e-16_ohm_m2": 8.8, "resistivity_times_mean_free_path_along_worst_axis_1e-16_ohm_m2": 33.5}, "ground_state": {"method": "r²SCAN", "program": "dft", "energy_above_hull_meV_per_atom": 58, "magnetic_order": "antiferromagnetic", "kind_of_order_is_decided_in_this_method": false}, "notes_on_the_results": {"notes": ["The plasma frequency is 4.17 eV in the ab plane and 2.48 along c, with a root mean square of 3.69. On their own k-mesh, these sums have 0.85 states per eV and atom at the Fermi level.", "The resistivity times λ is 8.80 × 10⁻¹⁶ Ω m² in the ab plane and 33.5 along c, with a harmonic mean of 11.7.", "The remaining notes are on the crystal's structure and ground state.", "The magnetic order is undecided, since the lowest states are too close to rank with confidence. Only some starts reach its moments, and DFT often gives such a metal moments that the real one lacks, so this one's may not be real."]}, "run_times": {"this_property": ["r²SCAN single point with band energies, 14 runs (12 atoms, 512 k-points, spin-polarised): from 20 s (bands at 63 k-points) to 53 s (bands at 320 k-points) on 16 vCPUs (AMD EPYC), summing to 9.6 min.", "BoltzTraP2, band interpolation and Boltzmann transport, 5 runs (12 atoms, 18 bands): from 5 s (63 irreducible k-points) to 33 s (2,024 irreducible k-points) on 4 vCPUs (AMD EPYC), summing to 60 s.", "Together these used 2.6 vCPU-hours."]}}